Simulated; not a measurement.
{"material": "amorphous P₂O₅ on GaN", "family": "amorphous insulators on GaN and silicon carbide", "design": {"channel": "GaN", "host": "P", "guest": null, "share": 0.1, "nitrogen": 0}, "what": "one cell of amorphous P₂O₅", "formula": "O80P32", "method": "Quenched from the melt with the learned potential PET-MAD, which also gave the vibrations, and relaxed with its cell in r²SCAN (our DFT code). The gap with vibrations is from one snapshot, so its difference from the gap at rest is noisy. A gap is at Γ. It passes over one filled level for every 20 anions, and up to as many empty ones that are spread over fewer than ten atoms. The optical permittivity is from r²SCAN in VASP.", "check_against_measurements": {"summary": "Barriers for holes were compared with 18 photoemission values from three groups, mostly of simple oxides on GaN. A change of insulator within one group's values was 0.63 eV off, against 1.03 eV for predicting no change, but among the metal oxides alone it was hardly better than predicting no change. Barriers for electrons failed the same check (1.6 eV off, no better than no change), and oxynitrides, the interface's own dipole and the other properties are unchecked.", "properties": {"barrier for holes": {"bar": "missed, with an error in a change of 0.63 eV, where 0.5 was allowed and predicting no change gives 1.03", "least_change_taken_as_resolved": "0.65 eV"}}, "failed": {"barrier for electrons": "an error in a change of 1.63 eV, against a bar of 0.50 and 1.60 for predicting no change"}}, "known_limit": "Against 12 measured cases on GaN and SiC, ten of this method's conduction edges were within about 0.8 eV, as often high as low. MgO's was about 3 eV too low, and that of an oxide of Al and Ti 1.5 eV too high. So a change in the barrier for electrons between insulators was no better than predicting none.", "caveats": ["By our own rule, a cell is partly crystallised if its cations' strongest Bragg peak is over half a perfect crystal's. Glassy ones have 0.15 to 0.4 of it, and some lie between.", "The hybrid's gaps of these glasses can miss those of real films by about 2 eV either way. Silica's is 9.9 eV against a measured 8.9 (Afanas'ev and Stesmans, 2000), and MgO's barriers on GaN are 2.3 eV for holes and 0.1 for electrons, against a measured 1.2 and 2.8 (Supardan and colleagues, 2019)."], "quench_ps": 14.1, "partly_crystallised": false, "density_g_cm3": 1.896, "optical_permittivity_zz": 1.993, "gap_ev": {"r2scan": 4.804, "hse06": 5.96, "dielectric_dependent_pbe0": 9.484, "dielectric_dependent_pbe0_with_vibrations": 8.645}, "cations": {"P": {"anions_around": 4.031, "median_bond_angstrom": 1.587}}, "largest_force_left_ev_angstrom": 0.438, "structure_from_learned_potential": {"lattice_angstrom": [[13.408, 0.0, 0.0], [0.0, 13.408, 0.0], [0.0, 0.0, 13.408]], "sites_fractional": [["O", 0.0995, 0.4155, 0.8296], ["P", 0.8285, 0.5387, 0.0423], ["O", 0.4486, 0.1116, 0.5546], ["P", 0.1326, 0.4253, 0.9443], ["O", 0.3148, 0.3395, 0.4561], ["O", 0.3354, 0.1193, 0.2184], ["O", 0.4772, 0.1206, 0.0508], ["P", 0.9735, 0.6865, 0.1027], ["O", 0.1079, 0.077, 0.6909], ["O", 0.4265, 0.4194, 0.6995], ["P", 0.9238, 0.8386, 0.1805], ["O", 0.5763, 0.0345, 0.6832], ["O", 0.9244, 0.7069, 0.2041], ["O", 0.0374, 0.2501, 0.1852], ["O", 0.4461, 0.3629, 0.3143], ["O", 0.3115, 0.3086, 0.2179], ["O", 0.5809, 0.0908, 0.8407], ["O", 0.2009, 0.201, 0.1089], ["O", 0.6192, 0.6526, 0.4284], ["O", 0.1503, 0.9738, 0.4193], ["O", 0.869, 0.2947, 0.0321], ["O", 0.5442, 0.6217, 0.9564], ["O", 0.4622, 0.5405, 0.4483], ["P", 0.5318, 0.9238, 0.3768], ["O", 0.5516, 0.5396, 0.7921], ["P", 0.5728, 0.5567, 0.4151], ["O", 0.5312, 0.7246, 0.8025], ["O", 0.1807, 0.2038, 0.2958], ["O", 0.2497, 0.1663, 0.7706], ["O", 0.6691, 0.8507, 0.7766], ["O", 0.4523, 0.4524, 0.1655], ["P", 0.0846, 0.1726, 0.1049], ["O", 0.1151, 0.8875, 0.6581], ["P", 0.1792, 0.6101, 0.0493], ["O", 0.7581, 0.0887, 0.7451], ["O", 0.5817, 0.2658, 0.0027], ["P", 0.9224, 0.3618, 0.9673], ["P", 0.5081, 0.0189, 0.7789], ["O", 0.2157, 0.3624, 0.9722], ["P", 0.6533, 0.1093, 0.7421], ["P", 0.4007, 0.8237, 0.4357], ["O", 0.6269, 0.9025, 0.3354], ["O", 0.0304, 0.3937, 0.0026], ["O", 0.6197, 0.2173, 0.7055], ["O", 0.5035, 0.3348, 0.4862], ["O", 0.3239, 0.0492, 0.4233], ["P", 0.4105, 0.3143, 0.4153], ["O", 0.0777, 0.2369, 0.7769], ["O", 0.4914, 0.9141, 0.8129], ["P", 0.4989, 0.5522, 0.2126], ["P", 0.3943, 0.6091, 0.5272], ["O", 0.5885, 0.4463, 0.0074], ["O", 0.5051, 0.0385, 0.3851], ["O", 0.2451, 0.9791, 0.7663], ["P", 0.1699, 0.9779, 0.6734], ["P", 0.425, 0.3399, 0.1949], ["O", 0.6332, 0.465, 0.4629], ["P", 0.2439, 0.9769, 0.4709], ["P", 0.4913, 0.2245, 0.0714], ["O", 0.2464, 0.0074, 0.5852], ["P", 0.2984, 0.0711, 0.8191], ["O", 0.9991, 0.8849, 0.2435], ["O", 0.7892, 0.3124, 0.6989], ["O", 0.4953, 0.8765, 0.4856], ["O", 0.4317, 0.6341, 0.2283], ["O", 0.4069, 0.0723, 0.7626], ["O", 0.3058, 0.0667, 0.9259], ["O", 0.4301, 0.8705, 0.3306], ["O", 0.721, 0.5803, 0.9957], ["O", 0.004, 0.1648, 0.3637], ["P", 0.0233, 0.3455, 0.7735], ["P", 0.6113, 0.5585, 0.0211], ["O", 0.6184, 0.4024, 0.6996], ["O", 0.7066, 0.3516, 0.8889], ["O", 0.3949, 0.7141, 0.4385], ["O", 0.1362, 0.54, 0.9541], ["O", 0.1762, 0.2376, 0.6089], ["P", 0.6086, 0.3541, 0.933], ["O", 0.6496, 0.2982, 0.3653], ["P", 0.5911, 0.8249, 0.8472], ["P", 0.6867, 0.311, 0.6683], ["O", 0.2921, 0.5752, 0.5223], ["P", 0.263, 0.1988, 0.2097], ["O", 0.9374, 0.329, 0.8548], ["P", 0.0649, 0.1734, 0.2765], ["O", 0.6729, 0.307, 0.5514], ["O", 0.8928, 0.6351, 0.0289], ["O", 0.9852, 0.7942, 0.0675], ["O", 0.4089, 0.309, 0.0699], ["P", 0.5177, 0.432, 0.7545], ["O", 0.3829, 0.6089, 0.8556], ["O", 0.1981, 0.7093, 0.0096], ["P", 0.4881, 0.6275, 0.8453], ["O", 0.8676, 0.4706, 0.9548], ["O", 0.5688, 0.5176, 0.2999], ["O", 0.0457, 0.1605, 0.0052], ["O", 0.458, 0.6436, 0.6086], ["O", 0.0782, 0.0874, 0.191], ["O", 0.9934, 0.3787, 0.6763], ["O", 0.5872, 0.5774, 0.131], ["P", 0.153, 0.1878, 0.7011], ["O", 0.5857, 0.8241, 0.9555], ["O", 0.8149, 0.4962, 0.1404], ["P", 0.6181, 0.3473, 0.4557], ["O", 0.3025, 0.8703, 0.4755], ["O", 0.5156, 0.26, 0.1867], ["O", 0.2379, 0.5456, 0.1146], ["O", 0.5192, 0.3654, 0.8561], ["O", 0.0611, 0.6156, 0.1063], ["O", 0.4254, 0.1984, 0.3859], ["P", 0.4271, 0.1013, 0.4494], ["O", 0.823, 0.8682, 0.153]]}, "structure_after_r2scan": {"lattice_angstrom": [[11.325, 0.176, 0.217], [0.176, 12.927, -0.039], [0.217, -0.039, 13.596]], "sites_fractional": [["O", 0.1617, 0.5094, 0.7852], ["P", 0.8274, 0.5455, 0.0713], ["O", 0.5082, 0.0326, 0.5081], ["P", 0.2117, 0.5182, 0.8933], ["O", 0.2887, 0.2569, 0.4376], ["O", 0.2936, 0.1115, 0.2194], ["O", 0.4789, 0.1152, 0.0107], ["P", 0.9944, 0.6773, 0.1655], ["O", 0.1085, 0.1447, 0.6948], ["O", 0.4041, 0.4318, 0.7044], ["P", 0.9987, 0.7605, 0.3205], ["O", 0.5823, 0.0232, 0.6974], ["O", 0.9956, 0.6344, 0.2712], ["O", 0.9283, 0.216, 0.1754], ["O", 0.4265, 0.3274, 0.3004], ["O", 0.2599, 0.3039, 0.201], ["O", 0.6327, 0.0967, 0.8394], ["O", 0.1345, 0.1844, 0.1046], ["O", 0.6197, 0.6458, 0.4155], ["O", 0.0913, 0.0111, 0.4435], ["O", 0.9608, 0.3223, 0.9943], ["O", 0.5197, 0.641, 0.9495], ["O", 0.4369, 0.5273, 0.4432], ["P", 0.47, 0.8463, 0.32], ["O", 0.5594, 0.5471, 0.7901], ["P", 0.5643, 0.548, 0.4041], ["O", 0.6027, 0.7307, 0.8022], ["O", 0.101, 0.2073, 0.2867], ["O", 0.2325, 0.177, 0.837], ["O", 0.7461, 0.8769, 0.7924], ["O", 0.421, 0.4405, 0.1651], ["P", 0.0043, 0.1345, 0.1045], ["O", 0.0348, 0.9576, 0.6732], ["P", 0.2079, 0.6873, 0.0276], ["O", 0.8086, 0.0821, 0.699], ["O", 0.599, 0.2734, 0.9923], ["P", 0.991, 0.417, 0.9456], ["P", 0.5351, 0.0175, 0.8089], ["O", 0.3333, 0.4822, 0.9016], ["P", 0.6863, 0.1032, 0.7237], ["P", 0.3107, 0.7865, 0.4191], ["O", 0.5499, 0.7942, 0.2506], ["O", 0.1251, 0.4441, 0.957], ["O", 0.6332, 0.213, 0.6898], ["O", 0.5021, 0.3069, 0.4666], ["O", 0.311, 0.0287, 0.4192], ["P", 0.4073, 0.2607, 0.396], ["O", 0.1341, 0.3215, 0.7602], ["O", 0.5344, 0.9135, 0.8572], ["P", 0.4588, 0.5449, 0.2178], ["P", 0.3485, 0.5888, 0.5287], ["O", 0.561, 0.4591, 0.001], ["O", 0.4897, 0.9673, 0.3279], ["O", 0.2193, 0.9975, 0.7705], ["P", 0.1337, 0.0232, 0.6817], ["P", 0.3988, 0.322, 0.1831], ["O", 0.6411, 0.4536, 0.4468], ["P", 0.2048, 0.9849, 0.4823], ["P", 0.4892, 0.219, 0.0479], ["O", 0.2304, 0.0181, 0.5918], ["P", 0.2748, 0.0612, 0.8563], ["O", 0.1207, 0.7777, 0.3472], ["O", 0.829, 0.3112, 0.6872], ["O", 0.4492, 0.8101, 0.4334], ["O", 0.3673, 0.6131, 0.2584], ["O", 0.4108, 0.0678, 0.8133], ["O", 0.2593, 0.0232, 0.9544], ["O", 0.3266, 0.8296, 0.3094], ["O", 0.7171, 0.5941, 0.0116], ["O", 0.899, 0.1488, 0.3608], ["P", 0.0698, 0.432, 0.743], ["P", 0.5831, 0.5745, 0.0226], ["O", 0.6274, 0.4062, 0.6802], ["O", 0.7428, 0.3922, 0.9018], ["O", 0.2853, 0.6768, 0.4442], ["O", 0.1685, 0.629, 0.924], ["O", 0.3105, 0.2283, 0.6646], ["P", 0.6219, 0.3715, 0.9298], ["O", 0.685, 0.2847, 0.3499], ["P", 0.6637, 0.8287, 0.8609], ["P", 0.7111, 0.3088, 0.6516], ["O", 0.2528, 0.5195, 0.5498], ["P", 0.2035, 0.1912, 0.2048], ["O", 0.9723, 0.4289, 0.8317], ["P", 0.9728, 0.1558, 0.2734], ["O", 0.7017, 0.2998, 0.5366], ["O", 0.874, 0.6496, 0.1151], ["O", 0.9926, 0.7923, 0.1934], ["O", 0.3836, 0.3005, 0.0561], ["P", 0.5163, 0.4391, 0.7496], ["O", 0.3822, 0.6836, 0.8108], ["O", 0.1795, 0.7968, 0.0203], ["P", 0.5029, 0.656, 0.8298], ["O", 0.9204, 0.5202, 0.9855], ["O", 0.5575, 0.5084, 0.289], ["O", 0.9666, 0.0964, 0.0118], ["O", 0.423, 0.651, 0.5903], ["O", 0.0118, 0.0587, 0.201], ["O", 0.0257, 0.4547, 0.6479], ["O", 0.5397, 0.5936, 0.1286], ["P", 0.2071, 0.2228, 0.7288], ["O", 0.6719, 0.8026, 0.9644], ["O", 0.7923, 0.4653, 0.1388], ["P", 0.6376, 0.332, 0.4395], ["O", 0.2399, 0.8632, 0.4893], ["O", 0.5093, 0.2396, 0.1642], ["O", 0.3131, 0.6319, 0.0609], ["O", 0.5332, 0.3636, 0.8434], ["O", 0.0919, 0.6334, 0.0972], ["O", 0.4649, 0.1508, 0.3624], ["P", 0.4497, 0.044, 0.4161], ["O", 0.8873, 0.7876, 0.3706]]}, "run_times": ["r²SCAN and HSE06 on the channel's crystal in our DFT code (4 atoms): 11 s on 16 vCPUs (Intel Xeon).", "melt, quench and vibrations of the glass with PET-MAD, 6 runs (112 atoms): 2,227 to 4,585 s each on 4 vCPUs (AMD EPYC).", "r²SCAN relaxation of the glass in our DFT code, 6 runs (112 atoms): 419 to 1,302 s each on 16 vCPUs (AMD EPYC, Intel Xeon).", "levels of the glass in our DFT code, once with HSE06 and twice with dielectric-dependent PBE0, 6 runs (112 atoms): 231 to 445 s each on 16 vCPUs (AMD EPYC, Intel Xeon).", "melt and quench of the insulator on the channel with PET-MAD, 10 runs (289 atoms): 955 to 2,110 s each on 16 vCPUs (AMD EPYC, Intel Xeon).", "r²SCAN relaxation of the stack in our DFT code, 10 runs (379 atoms): 726 to 1,161 s each on 16 vCPUs (AMD EPYC, Intel Xeon)."]}